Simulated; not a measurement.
{"formula": "YPdCuZn", "space_group": "R3m", "property": "orbital make-up of the electronic states", "method": {"name": "r²SCAN, with Löwdin's projections of the states", "program": "our DFT code", "known_error": "In our tests on 61 crystals, our DFT code and VASP agreed within 0.05 eV on a centre and 1 point on a share nine times in ten, but another choice of orbitals often changes a share by 10 to 60% of itself, and typically moves a centre by 0.1 eV, or by 0.3 for an early metal's d and 0.7 for a metal's p."}, "notes": ["Our DFT code projects the states on free atoms' orbitals, made orthogonal by Löwdin's method, and our own script averages over energy, so counts and shares are approximate.", "A shell's centre is the mean energy of the middle 80% of its filled states, over all its element's atoms, and its marks are the means around their 10% and 90% points. Its count includes its share of the bonds, so a formally empty shell has one too.", "In our tests against measurement (in arXiv:1505.05245 and arXiv:2007.11150), r²SCAN put the d states of Zn and Cd 1.6 to 3.2 eV too high.", "Energies are from the Fermi level, and states are counted down to −12 eV, or −17 for Y 4d and Zn 3d. A shell may have gaps between its marks, so its centre is a mean and needn't be a level. Weight in a distant band can pull a mark far out, and the centre too.", "Densities of states are of both spins, and are converged to about 5%, except beside narrow peaks and in dips. Those at the Fermi level are averaged over about 0.1 eV, so beside a steep edge they take in its tail.", "The d shell of Y is wide enough to take in part of the neighbours' states, so its weight in the filled states and at the Fermi level can be too high."], "caution": "Some of these results are doubtful; see the notes after them.", "values": {"filled_shells": {"Y 4d": {"electrons_per_atom": 2.2, "centre_eV": -2.43, "lower_mark_eV": -5.5, "upper_mark_eV": -0.3}, "Pd 4d": {"electrons_per_atom": 9.4, "centre_eV": -3.45, "lower_mark_eV": -4.8, "upper_mark_eV": -2.3}, "Cu 3d": {"electrons_per_atom": 9.8, "centre_eV": -3.29, "lower_mark_eV": -4.1, "upper_mark_eV": -2.5}, "Zn 3d": {"electrons_per_atom": 10.0, "centre_eV": -7.43, "lower_mark_eV": -7.6, "upper_mark_eV": -7.0}}, "states_at_the_fermi_level_per_eV_per_atom": 0.51, "mean_states_per_eV_per_atom_in_ranges_from_the_fermi_level": {"−1.5 to 0 eV": 0.4, "−0.3 to 0 eV": 0.41, "0 to 0.3 eV": 0.57, "0 to 1.5 eV": 0.55}, "shares_at_the_fermi_level_percent": {"Y 4d": 43, "Pd 4d": 7, "Cu 3d": 4, "Zn 3d": 1, "the rest": 45}, "states_at_the_fermi_level_per_eV_per_atom_of_its_element": {"Y 4d": 0.88, "Pd 4d": 0.15, "Cu 3d": 0.076, "Zn 3d": 0.01}}, "structure": {"cell": {"a": 4.296, "c": 13.568}, "sites": [["Y", "3a", 0, 0, 0], ["Pd", "3a", 0, 0, 0.2119], ["Cu", "3a", 0, 0, 0.7924], ["Zn", "3a", 0, 0, 0.4932]], "relaxed_in": "r²SCAN", "starting_structure": "a calculated one from the Alexandria database"}, "ground_state": {"method": "r²SCAN", "program": "our DFT code", "energy_above_hull_meV_per_atom": 78, "magnetic_order": "none"}, "notes_on_the_results": {"notes": ["Within 1.5 eV of the Fermi level the density of states, per eV and atom and averaged over about 0.1 eV, is highest (0.63) at +0.50 eV. Within 1.5 eV of the Fermi level it is lowest (0.33) at −1.35 eV.", "The rest of the states lies in shells that aren't named, such as most elements' outer s, or in no orbital, as between the atoms. At the Fermi level it is so large that the named shells are a poor description. Most metals' empty p shells aren't projected on, so their neighbours' counts and shares take in part of that weight."]}, "run_times": {"this_property": ["Our DFT code, r²SCAN single point with density of states (4 atoms, 10×10×10 k-mesh, 18×18×18 k-mesh for the density of states): 83 s on 4 vCPUs (Intel Xeon)."]}}